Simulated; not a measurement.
{"formula": "Ba2PtGa7", "space_group": "P-4m2", "property": "Bader charges", "method": {"name": "r²SCAN, with Bader's analysis of the density", "program": "our DFT code", "known_error": "In our tests on over 100 crystals, our DFT code's and VASP's mean charges of an element differed by 0.01 e in the median, and by about 0.3 e at most, in perchlorates, where our DFT code's match a calculation with all the electrons."}, "notes": ["Sites are numbered by element in the order of the structure's list, and are given only where an element's atoms differ by 0.05 e or more.", "A Bader charge is not an oxidation state: in a salt it's usually smaller, and in an alloy it also counts how the atoms share the space.", "Our own script averages the atoms' charges, and gives any maximum of the density on a bond between two like atoms of a non-metal or metalloid to those atoms.", "Electrons between the atoms, as in an electride, count as an atom's unless the density has a maximum there.", "The values leave out spin–orbit coupling."], "values": {"mean_charges_e": {"Ba": 1.23, "Pt": -1.14, "Ga": -0.19}, "charges_of_unlike_sites_e": {"Ga1": -0.11, "Ga2": -0.22, "Ga3": -0.22, "Ga4": -0.4, "Ga5": 0.02}, "mean_basin_volumes_Å3": {"Ba": 25.6, "Pt": 26.1, "Ga": 20.4}}, "structure": {"cell": {"a": 4.53, "c": 10.726}, "sites": [["Ba", "2g", 0, 0.5, 0.2473], ["Pt", "1a", 0, 0, 0], ["Ga", "1b", 0.5, 0.5, 0], ["Ga", "1c", 0.5, 0.5, 0.5], ["Ga", "1d", 0, 0, 0.5], ["Ga", "2g", 0, 0.5, 0.6312], ["Ga", "2g", 0, 0.5, 0.8824]], "relaxed_in": "r²SCAN", "starting_structure": "a calculated one from the Alexandria database"}, "ground_state": {"method": "r²SCAN", "program": "our DFT code", "energy_above_hull_meV_per_atom": 43, "magnetic_order": "none"}, "run_times": {"this_property": ["Our DFT code, r²SCAN single point with Bader charges (10 atoms, 384 k-points): 52 s on 4 vCPUs (Intel Xeon)."]}}